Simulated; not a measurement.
{"formula": "Ba2IrTaO6", "space_group": "Fm-3m", "property": "spin–orbit splittings at the band edges", "method": {"name": "r²SCAN with spin–orbit coupling", "program": "dft", "known_error": "In our tests on 11 semiconductors with no atom heavier than tellurium, r²SCAN's split-off energies were typically 5% under the measured ones (in Carrier and Wei, arXiv:cond-mat/0403409), while its gaps are usually too narrow, and its spin splittings have had only one test against measurement (Sakano et al., arXiv:1205.3005)."}, "notes": ["The bands, and so the gap, were made self-consistent with spin–orbit coupling, with no atom moved.", "The crystal has an inversion, which with time reversal keeps every level twofold, so no band's spins are split.", "The remaining notes are on the crystal's structure and ground state.", "In our tests on compounds of Rh, Ir, Pd, Pt or Au with oxygen or a halogen, the gap in r²SCAN was typically 30 to 50% narrower than HSE06's, which may itself be too wide.", "With spin–orbit coupling a gap in r²SCAN is usually too narrow, so it needn't be nearer the real one than the gap without."], "values": {"r²SCAN_gap_without_the_coupling_eV": 1.92, "r²SCAN_gap_with_the_coupling_eV": 1.8, "valence_top_at": "X", "conduction_bottom_at": "Γ", "valence_spin_splitting_meV": 0, "valence_spin_splitting_coefficient_α_eV_Å": 0, "conduction_spin_splitting_meV": 0, "conduction_spin_splitting_coefficient_α_eV_Å": 0}, "structure": {"cell": {"a": 8.116}, "sites": [["Ba", "8c", 0.25, 0.25, 0.25], ["Ir", "4a", 0, 0, 0], ["Ta", "4b", 0.5, 0.5, 0.5], ["O", "24e", 0.255, 0, 0]], "relaxed_in": "r²SCAN", "starting_structure": "a calculated one from the Alexandria database"}, "ground_state": {"method": "r²SCAN", "program": "dft", "energy_above_hull_meV_per_atom": 16, "magnetic_order": "none"}, "notes_on_the_results": {"notes": ["Without the coupling, neither edge is a threefold level that lies clear of the other bands, so no split-off energy is given."]}, "run_times": {"this_property": ["r²SCAN+SOC single point with band energies (10 atoms, 4×4×4 k-mesh, with a search for the band edges over many further k-points): 6 s on 16 vCPUs (AMD EPYC)."]}}